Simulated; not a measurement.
{"formula": "Li2NpPuBr8", "space_group": "P-1", "property": "relaxed structure and formation energy", "method": {"name": "r²SCAN+rVV10", "program": "dft", "known_error": "On compounds of Pa to Cm in our tests, with or without rVV10, it missed over 50 measured formation enthalpies by 0.07 to 0.08 eV per atom and 147 volumes by 2.2% on average."}, "notes": ["A learned potential took the relaxation's first steps, and DFT finished it. No distortion of lower symmetry was looked for, except any that an order of spins or orbitals brings, so the crystal may be unstable against one.", "The values with spin–orbit coupling rest on a further run, with no atom moved and the spins started along c. All the others leave it out. With Pa to Cm we haven't tested the coupling's effect on the formation energy against measurement, and it can differ much between functionals and between programs.", "The hull is built from a list of measured and predicted phases of these elements, in the same method. Most of those were relaxed by a learned potential and then loosely by DFT, which in a few left the potential's cell as it was.", "In our tests the cohesive energies of Th to Cm missed by up to 1 eV per atom.", "The density takes Pu's mass number as 244.", "A label such as Br1 counts that element's sites, in the structure's order.", "Our list of phases has no other structure of this formula, so none was compared.", "A partly filled 5f shell has several states in r²SCAN, and a calculation can end in one that is up to 0.1 eV per atom above the lowest, with another gap and another ranking of the magnetic orders.", "The moments on neptunium and plutonium are the spins alone, without the orbital moment, which opposes the spin and is usually as large or larger. The real moments on neptunium and plutonium, and their order, may be quite different, or they may vanish. With five 5f electrons plutonium's real moment is about 1 μB at most, and with six it is zero, so a larger spin here doesn't mean a larger real moment.", "Neptunium and plutonium have no stable isotopes, so this crystal is radioactive.", "r²SCAN+rVV10 can choose the wrong magnetic order, or give one to a crystal that really has none."], "caution": "Some of these results are doubtful; see the notes after them.", "structure": {"cell": {"a": 6.42, "b": 6.703, "c": 8.496, "alpha": 90.65, "beta": 90.98, "gamma": 92.12}, "sites": [["Li", "2i", 0.5001, 0.4991, 0.2501], ["Np", "1a", 0, 0, 0], ["Pu", "1b", 0, 0, 0.5], ["Br", "2i", 0.246, 0.8307, 0.2517], ["Br", "2i", 0.2477, 0.8355, 0.7496], ["Br", "2i", 0.2736, 0.344, 0.9949], ["Br", "2i", 0.2734, 0.3408, 0.4968]], "relaxed_in": "r²SCAN+rVV10", "before_relaxation": {"source": "a calculated one from the Alexandria database", "space_group": "P-1", "cell": {"a": 6.709, "b": 6.913, "c": 8.545, "alpha": 90.61, "beta": 90.62, "gamma": 95.1}, "sites": [["Li", "2i", 0.4997, 0.5006, 0.2553], ["Np", "1a", 0, 0, 0], ["Pu", "1b", 0, 0, 0.5], ["Br", "2i", 0.2167, 0.8253, 0.2468], ["Br", "2i", 0.2175, 0.8264, 0.7538], ["Br", "2i", 0.29, 0.326, 0.9961], ["Br", "2i", 0.2916, 0.3289, 0.497]]}}, "values": {"formation_energy_eV_per_atom": -1.804, "energy_above_hull_meV_per_atom": 71, "cohesive_energy_eV_per_atom": 3.78, "band_gap_eV": 0.76, "gap_is_direct": false, "least_direct_gap_eV": 0.82, "density_g_per_cm3": 5.16, "volume_Å3_per_atom": 30.44, "magnetic_order": "ferromagnetic", "kind_of_order_is_decided_in_this_method": false, "net_moment_μB_per_formula_unit": 9.0, "formation_energy_with_spin_orbit_eV_per_atom": -1.773, "band_gap_with_spin_orbit_eV": 0.66, "dimensions_of_bonding": 3, "is_polar": false, "nearest_neighbours_Å": {"Li–Br": 2.75, "Pu–Br": 2.83, "Np–Br": 2.85}, "neighbours": {"Li": "6 Br at 2.75 to 2.81 Å [LiBr₆ octahedron, angles 79 to 101°]", "Np": "6 Br (2 at 2.85, 2 at 2.90 and 2 at 2.91 Å) [NpBr₆ octahedron, angles 86 to 94°]", "Pu": "6 Br (2 at 2.83, 2 at 2.88 and 2 at 2.90 Å) [PuBr₆ octahedron, angles 86 to 94°]", "Br1 and Br2": "1 Li at 2.81 Å, 1 Pu at 2.88 to 2.90 Å and 1 Np at 2.90 to 2.91 Å", "Br3": "2 Li at 2.75 and 2.76 Å and 1 Np at 2.85 Å", "Br4": "2 Li at 2.76 and 2.77 Å and 1 Pu at 2.83 Å"}, "lowest_mixture_of_other_formulas": [{"formula": "LiBr", "space_group": "Fm-3m", "share_of_atoms": 0.333, "formation_energy_eV_per_atom": -1.736, "structure_is_from": "the Materials Project"}, {"formula": "NpBr3", "space_group": "P6_3/m", "share_of_atoms": 0.333, "formation_energy_eV_per_atom": -1.952, "structure_is_from": "the Materials Project"}, {"formula": "PuBr3", "space_group": "C2/m", "share_of_atoms": 0.333, "formation_energy_eV_per_atom": -1.936, "structure_is_from": "the Materials Project"}], "energy_above_that_mixture_meV_per_atom": 71}, "notes_on_the_results": {"notes": ["Through its 6 Br, Li shares edges with 2 Li, and corners with 4 Np and 4 Pu. Through its 6 Br, Np shares edges with 2 Pu, and corners with 8 Li. Through its 6 Br, Pu shares edges with 2 Np, and corners with 8 Li.", "The formation energy is relative to bcc Li, α-Np, distorted δ-Pu (not its usual form, antiferromagnetic in r²SCAN+rVV10, unlike the real metal) and solid Br₂.", "The magnetic order is undecided, since the states that were compared may fill their orbitals differently.", "The band gap is indirect, from Γ to the zone-boundary point k = (0, 0, 0.5). Both edges of the gap belong to the majority spin. The least direct gap within one spin lies at the zone-boundary point k = (0, 0, 0.5). r²SCAN puts the filled 5f levels of neptunium and plutonium too high and the empty ones too low, so the real gap may be much wider than r²SCAN's, as it was by 1.5 to 2 eV in our tests of three dioxides. Here k is in the reciprocal axes of the conventional cell.", "Spin–orbit coupling changes the gap by at most a third, and on average narrows the direct gaps by under a third of the least one, so the bands are taken not to be inverted by it."]}, "run_times": {"relaxation_and_ground_state": ["The learned potential PET-OMat, first guess at the structure, which DFT may not use (12 atoms): 11 s on 4 vCPUs (AMD EPYC).", "r²SCAN+rVV10 single point, 16 runs (spin-polarised): from 29 s (12 atoms, 60 k-points, light settings) to 6.8 min (24 atoms, 60 k-points) on 16 vCPUs (AMD EPYC), summing to 42 min.", "r²SCAN+rVV10 single point, 3 runs (24 atoms, spin-polarised): from 14 min (60 k-points) to 18 min (126 k-points) on 32 vCPUs (AMD EPYC), summing to 47 min.", "r²SCAN+rVV10 relaxation, with its SCF unconverged, 5 runs (spin-polarised): from 78 s (12 atoms, 60 k-points) to 3.7 min (24 atoms, 48 k-points) on 16 vCPUs (AMD EPYC), summing to 11 min.", "r²SCAN+rVV10 relaxation, 6 runs (spin-polarised): from 4.7 min (12 atoms, 108 k-points, 2 steps) to 22 min (24 atoms, 30 k-points, 9 steps) on 32 vCPUs (AMD EPYC), summing to 75 min.", "r²SCAN+rVV10 single point, with its SCF unconverged, 2 runs (24 atoms, 32 k-points, spin-polarised, light settings): 1.7 to 1.9 min each on 16 vCPUs (AMD EPYC).", "r²SCAN+rVV10 single point with band energies, 3 runs (12 atoms, spin-polarised): from 82 s (36 k-points, bands at 19 k-points) to 5.3 min (108 k-points, bands at 194 k-points) on 16 vCPUs (AMD EPYC), summing to 11 min.", "r²SCAN+rVV10+SOC single point with band energies, 2 runs (12 atoms, 36 k-points): 5.2 min (bands at 19 k-points) and 10 min (with a search for the band edges over many further k-points) on 16 vCPUs (AMD EPYC).", "Together these used 87 vCPU-hours."]}}